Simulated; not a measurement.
{"formula": "Gd2SiO4Te", "space_group": "Pbcm", "property": "orbital make-up of the electronic states", "method": {"name": "r²SCAN, with Löwdin's projections of the states", "program": "our DFT code", "known_error": "In our tests on 61 crystals, our DFT code and VASP agreed within 0.05 eV on a centre and 1 point on a share nine times in ten, but another choice of orbitals often changes a share by 10 to 60% of itself, and typically moves a centre by 0.1 eV, or by 0.3 for an early metal's d and 0.7 for a metal's p."}, "notes": ["Our DFT code projects the states on free atoms' orbitals, made orthogonal by Löwdin's method, and our own script averages over energy, so counts and shares are approximate.", "A shell's centre is the mean energy of the middle 80% of its filled states, over all its element's atoms, and its marks are the means around their 10% and 90% points. Its count includes its share of the bonds, so a formally empty shell has one too.", "What a shell has below the lowest energy that is counted, as in the 2s bands of N, O and F, is left out, so its count can be short.", "r²SCAN puts Gd's filled 4f states about 3 eV too high, and its empty ones too low.", "Energies are from the valence-band top, and states are counted down to −12 eV, or −17 for Te 5s. A shell may have gaps between its marks, so its centre is a mean and needn't be a level. Weight in a distant band can pull a mark far out, and the centre too.", "The shares of the highest filled and the lowest empty state are means over any states that are degenerate with them. Those within 0.3 eV can differ, since a flatter band nearby can outweigh that state.", "The rest of the states lies in shells that aren't named, such as most elements' outer s, or in no orbital, as between the atoms. Most metals' empty p shells aren't projected on, so their neighbours' counts and shares take in part of that weight.", "The d shell of Gd is wide enough to take in part of the neighbours' states, so its weight in the filled states can be too high.", "These states are calculated without spin–orbit coupling, which would split Gd 4f and Te 5p.", "The remaining notes are on the crystal's structure and ground state.", "The gap in r²SCAN is typically 20 to 30% too narrow, by our tests.", "With spin–orbit coupling a gap in r²SCAN is usually too narrow, so it needn't be nearer the real one than the gap without.", "r²SCAN can choose the wrong magnetic order, or give one to a crystal that really has none."], "caution": "The crystal's structure or ground state is in some doubt; see the notes after the results.", "values": {"filled_shells": {"Gd 5d": {"electrons_per_atom": 1.4, "centre_eV": -4.71, "lower_mark_eV": -8.8, "upper_mark_eV": -1.4}, "Gd 4f": {"electrons_per_atom": 7.1, "centre_eV": -5.34, "lower_mark_eV": -5.6, "upper_mark_eV": -5.0}, "Si 3p": {"electrons_per_atom": 0.9, "centre_eV": -6.87, "lower_mark_eV": -7.6, "upper_mark_eV": -5.3}, "O 2p": {"electrons_per_atom": 5.0, "centre_eV": -5.27, "lower_mark_eV": -7.6, "upper_mark_eV": -3.5}, "Te 5s": {"electrons_per_atom": 1.7, "centre_eV": -10.65, "lower_mark_eV": -11.0, "upper_mark_eV": -8.6}, "Te 5p": {"electrons_per_atom": 4.6, "centre_eV": -1.86, "lower_mark_eV": -4.1, "upper_mark_eV": -0.7}}, "shares_within_0.3_eV_of_the_valence_band_top_percent": {"Te 5p": 75, "Gd 5d": 14, "O 2p": 4, "Gd 4f": 3, "the rest": 3}, "shares_within_0.3_eV_of_the_conduction_band_bottom_percent": {"Gd 4f": 97, "Gd 5d": 1, "O 2p": 1, "the rest": 1}, "shares_of_the_highest_filled_state_percent": {"Te 5p": 77, "Gd 5d": 12, "O 2p": 5, "Gd 4f": 3, "the rest": 2}, "shares_of_the_lowest_empty_state_percent": {"Gd 4f": 95, "Gd 5d": 3, "the rest": 2}}, "structure": {"cell": {"a": 6.189, "b": 7.077, "c": 11.11}, "sites": [["Gd", "4c", 0.1109, 0.25, 0], ["Gd", "4d", 0.3889, 0.5345, 0.25], ["Si", "4c", 0.6127, 0.25, 0], ["O", "8e", 0.2296, 0.5736, 0.034], ["O", "8e", 0.4483, 0.2342, 0.6164], ["Te", "4d", 0.0943, 0.911, 0.25]], "relaxed_in": "r²SCAN", "starting_structure": "a measured one from the Crystallography Open Database"}, "ground_state": {"method": "r²SCAN", "program": "our DFT code", "energy_above_hull_meV_per_atom": 0, "magnetic_order": "antiferromagnetic"}, "notes_on_the_results": {"notes": ["The remaining notes are on the crystal's structure and ground state.", "The ground state's band edges weren't searched for again with spin–orbit coupling, so its gap with that may be too wide."]}, "run_times": {"this_property": ["Our DFT code, r²SCAN single point with density of states (32 atoms, 48 k-points, 360-point k-mesh for the density of states, spin-polarised): 5.7 min on 16 vCPUs (AMD EPYC)."]}}